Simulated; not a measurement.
{"molecule": "YCl", "what": "The cross section and rate for the ionisation of yttrium monochloride by electrons, with its polarisability, in the gas", "formula": "ClY", "about": "Each species is calculated as one molecule in vacuum, in its lowest form found. Molecules are chosen to fill series, and some have never been made.", "series": ["The ions of MCl, in the gas", "The ions of YX, in the gas", "The ions of YClₙ, in the gas"], "method": {"structure": "The lowest form found of the neutral, a singlet, from starts that the learned potential OrbMol-v2 proposed. It was relaxed in ωB97X-D3(BJ), in PySCF.", "cross_section": "The binary-encounter-Bethe (BEB) model of Kim and Rudd (Phys. Rev. A 50, 3954), a formula with no fitted constant, on the binding and kinetic energies of Hartree–Fock orbitals from PySCF 2.15.1. Those are in def2-TZVP. The level with the largest share (99%) of the orbital that ωB97X-D3(BJ)'s ion lacks is moved to ωB97M-V's vertical ionisation energy, as is any that lies above that, and the others keep Hartree–Fock's energies, which are often too deep. The rates depend strongly on those levels, so they're rougher than the peak. It's the total over all the ions that a collision gives, but leaves out excitation followed by autoionisation. Orbitals of like energies are listed together. Atoms beyond Ne have that basis uncontracted, and SBKJC core potentials, after Huo and Kim (Chem. Phys. Lett. 319, 576). Ionisation from those cores is left out.", "on_G₀W₀'s_levels": "The same sum, on ωB97X-D3(BJ)'s orbitals in that basis, with their binding energies from PySCF's G₀W₀ (density-fitted, by analytic continuation), and with no level moved. Each estimates a band of the photoelectron spectrum, without spin–orbit coupling, though beyond about 20 eV a real band often breaks up into satellites. Levels that DFT puts deeper than 40 eV only keep DFT's energies, and are marked so. A level's make-up is Löwdin's, in the free atoms' orbitals.", "dipole_and_polarisability": "ωB97M-V without its VV10 term, in PySCF, with all electrons in x2c-TZVPPall and diffuse functions. The polarisability is the electronic part alone, from the dipole in small static fields."}, "checks_against_measurements": ["On 1 measured peak cross section of a transition metal's compound, BEB on Hartree–Fock's levels is off by 0.30 Å² (2.0%), but that is too few to judge. BEB on G₀W₀'s levels is off by 9.7%.", "The rates, and the cross sections away from the peak, aren't checked.", "On 23 measured first photoelectron bands of transition metals' compounds (mostly closed shells), G₀W₀ is off by a mean of 0.25 eV (2.6%) and at most 0.7 eV, which passes the limit of 5% that was set beforehand. Their deeper levels aren't checked.", "On 16 measured polarisabilities (of hydrides, halides, three metallocenes and OsO4), ωB97M-V is off by a mean of 0.31 Å³ (3.6%), which passes the limit of 6% that was set beforehand, as do its trends. It had no case like this one, so this counts as unchecked."], "vertical_ionisation_energy_eV": {"ωB97M-V": 6.63, "PBE0-D3(BJ)": 6.42, "r²SCAN-D4": 6.15, "B2GP-PLYP-D3(BJ)": 6.55, "CCSD(T)": 6.7}, "Hartree–Fock_orbitals_[binding_eV,kinetic_eV,electrons]": [[6.1, 9.1, 2, "moved to the ionisation energy"], [12.4, 21.9, 4], [13.2, 25.2, 2], [28.4, 16.6, 2], [37.4, 36.3, 6], [62.9, 24.6, 2]], "BEB_cross_section_Å²": {"8 eV": 0.955, "10 eV": 2.2, "12 eV": 3.13, "15 eV": 4.69, "20 eV": 6.67, "30 eV": 8.45, "50 eV": 9.21, "70 eV": 8.95, "100 eV": 8.18, "200 eV": 6.01, "500 eV": 3.36, "1000 eV": 2.0}, "its_peak": {"eV": 51, "Å²": 9.21}, "BEB_rate_coefficient_for_Maxwellian_electrons_m³_per_s": {"kT = 2 eV": {"value": 2.3e-15, "with_the_methods'_highest_and_lowest_ionisation_energies": [2.2e-15, 3.3e-15]}, "kT = 3 eV": {"value": 9.3e-15, "with_the_methods'_highest_and_lowest_ionisation_energies": [9e-15, 1.2e-14]}, "kT = 5 eV": {"value": 3.3e-14, "with_the_methods'_highest_and_lowest_ionisation_energies": [3.3e-14, 4e-14]}, "kT = 10 eV": {"value": 1.1e-13, "with_the_methods'_highest_and_lowest_ionisation_energies": [1e-13, 1.2e-13]}}, "on_G₀W₀'s_levels": {"G₀W₀_levels_[binding_eV,kinetic_eV,electrons,make-up]": [[6.5, 10.7, 2, "82% Y 5s"], [11.7, 22.2, 4, "91% Cl 3p"], [12.4, 25.4, 2, "88% Cl 3p"], [24.0, 16.4, 2, "89% Cl 3s"], [34.3, 36.3, 6, "99% Y 4p"], [55.6, 24.7, 2, "99% Y 4s", "DFT's"]], "BEB_cross_section_Å²": {"8 eV": 1.05, "10 eV": 2.27, "12 eV": 3.25, "15 eV": 5.06, "20 eV": 7.15, "30 eV": 9.08, "50 eV": 9.98, "70 eV": 9.71, "100 eV": 8.87, "200 eV": 6.5, "500 eV": 3.62, "1000 eV": 2.15}, "its_peak": {"eV": 51, "Å²": 9.98}, "BEB_rate_coefficient_for_Maxwellian_electrons_m³_per_s": {"kT = 2 eV": 2.5e-15, "kT = 3 eV": 1e-14, "kT = 5 eV": 3.6e-14, "kT = 10 eV": 1.1e-13}, "agreement": "Its first level, at 6.48 eV, is 2% below ωB97M-V's vertical ionisation energy. Its peak is 8% above that on Hartree–Fock's levels, and its rate at kT = 3 eV is 7% above theirs."}, "in_ωB97M-V": {"dipole_moment_D": 2.75, "mean_polarisability_Å³": 19.3}, "atoms_in_ωB97X-D3(BJ)_Å": "Y 0.000 0.000 0.000; Cl 0.325 0.826 2.212", "run_times": ["ωB97X-D3(BJ) relaxations of a neutral species, with its vibrations, and its single points in four functionals and with spin–orbit coupling, and its ions at that structure, its Hartree–Fock orbitals and its dipole in small fields, in PySCF (2 atoms): 233 s on 4 vCPUs (AMD EPYC).", "ωB97X-D3(BJ) single points of a neutral and its cation, with the neutral's Hartree–Fock orbitals and G0W0 levels, in PySCF (2 atoms): 18 s on 4 vCPUs (AMD EPYC)."]}